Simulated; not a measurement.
{"property": "core-level binding energies and their shifts (XPS)", "surface": "bare CoSi₂(111), ending in a Si–Co–Si trilayer", "species": "CH2 (methylene), adsorbed whole. Its C is bonded to 1 Co and 1 Si of the surface.", "structure_from": "r²SCAN+rVV10 in our DFT code relaxed it, after a search with a learned potential. It's the lowest structure found in which the adsorbate stays whole, and its reactions, which may lead lower, weren't searched for. In that functional it lies at -4.35 eV from the clean slab and the free adsorbate.", "series": ["Core levels after adsorption of CHx on bare CoSi₂(111), ending in a Si–Co–Si trilayer, changing the number of H", "Core levels after adsorption of CH2 on bare silicides and aluminides, changing the compound"], "slab": "The slab was cut from the bulk crystal, with 3 Si–Co–Si trilayers. The lowest is held at the bulk's places. Here its cell has 54 Si, 27 Co, C and 2 H in all, on 1.10 nm², which makes 0.91 of the added species per nm².", "definition": "A binding energy is the energy that takes one electron out of that atom's core shell, with the other electrons relaxed and the nuclei held, as in the main line of an X-ray photoelectron spectrum (XPS). It counts from the Fermi level. For a shift from a gas, the clean face's work function is added. A shift is this line less the other, so that a positive one is a higher binding energy. Its initial-state part is the change in the depth of the shell's Kohn–Sham level without a hole, and its final-state part is the rest, which is negative where the hole is better screened. Satellites, multiplets and vibrations are left out.", "method": "Plane-wave PAW DFT in VASP 6.6.1, in r²SCAN, RPBE and PBEsol, all on that one structure, with a cutoff of 450 eV, real-space projectors, Gaussian smearing of 0.15 eV, a shifted 3×3 mesh, and the Coulomb kernel cut off across the vacuum. The PAW files are Si_GW, Co, C and H. Each energy is the difference of two self-consistent total energies, with and without the hole (ΔSCF). The hole is spherical and has no spin, and the rest of the core is frozen. The runs have no spin. The electron goes to the Fermi level. Our own classical correction, for a charge and its mirror image with the calculated dipole, takes out the repulsion of the hole's periodic images. Charges are Bader's, from critic2, and count the hole's own. They're only a rough guide to a shift, since a hole makes its atom's basin swell, and the border between two atoms of one element moves easily. So a species' gain of Bader electrons overstates what the hole draws from the slab, most of all where its atom is bonded to the surface. A bond here is a distance within about 0.4 Å of the sum of two covalent radii.", "scale": "The calculation gives only differences, so each functional is made to match one measured line of each element, which no shift depends on: C 1s at 290.84 eV in CH4 gas (as given by Wang and Chong, 2025); Co 2p3/2 at 778.06 eV from the Fermi level in CoTe₂ (as given by Shelke et al., 2025); Si 2p3/2 at 107.1 eV in SiH4 gas (our estimate from the 107.3 eV that Ozaki et al., 2016 give for Si 2p, which we take for the doublet's centre).", "known_errors": "Our lab check was on faces of metals, clean and with atoms or small molecules. r²SCAN missed 19 measured shifts of the substrate's own top atoms by 0.07 eV on average, or 20% of their mean size (RPBE by 0.06 eV and PBEsol by 0.06 eV), and by 0.1 at most, and had the right sign in 15 of the 15 of 0.2 eV or more. It missed 34 binding energies by 0.20 eV on average, or 0.05% (RPBE by 0.26 eV and PBEsol by 0.27 eV), and by 0.7 at most. In a change of those from one species or surface to another it missed by 0.29 eV, or 23% of the changes' mean size. That met our own marks. It had no case like this one, with such a species on this sort of substrate, so these values' errors may be larger. The scale of Co is set in a metallic crystal, and carries over to other materials less well. On such scales r²SCAN's binding energies of gases were off from measurements by -0.1 to +0.1 eV for Sn, -1.2 to -0.3 eV for Ti, -1.1 to -0.3 eV for Cr, +0.3 to +0.4 eV for Fe and +0.2 to +0.9 eV for Co (at most 0.3%), and no other element was tested. A distance between such a line and another element's has that error too, and shifts between like compounds should be surer. On the molecules by which we chose the PAW files, r²SCAN's shifts differed on average from those of all-electron PySCF, whose whole core relaxes, by 0.05 eV for C (1%; 10 molecules; 0.03 eV in the final-state part alone), 0.04 eV for Co (5%; 2 molecules; 0.17 eV in the final-state part alone) and 0.18 eV for Si (7%; 6 molecules; 0.11 eV in the final-state part alone). In tests on Al, Cu or Ru, a line moved by 0.02 eV on average and 0.07 at most with the holes twice as far apart, at the same coverage (6 holes, in PBEsol); by 0.01 eV on average and 0.02 at most with a finer k-mesh (6 holes, in PBEsol); by 0.04 eV on average and 0.14 at most with a cutoff of 600 eV and exact projectors (6 holes, in r²SCAN). At the top of a tall species the holes' distance moved one by 0.11 eV. No thicker slab of a metal was tested. No shift of a surface species from a free molecule was checked against measurements, and such a one also has the error of the face's vacuum level. The lines are for this coverage, and include the field of the species in the other cells. In three PBEsol tests outside metals, a quarter of the coverage moved a line by 0.14 to 0.37 eV, or 14 to 27% of the species' change to the vacuum level. A line also depends on its structure: bonds 0.02 Å shorter moved one molecule's Hf 4f by 0.22 eV.", "substrate": {"about": "Its own lines are of a hole in a supercell of 81 atoms of the bulk crystal, at the slab's calculated lattice. The scales' crystals have lattices of their own, so even a pure metal's line can differ a little from the one that sets its scale.", "binding_energy_eV": {"Co 2p3/2": {"r²SCAN": 778.54, "RPBE": 778.61, "PBEsol": 778.59}, "Si 2p3/2": {"r²SCAN": 99.39, "RPBE": 99.5, "PBEsol": 99.58}}, "clean_face's_work_function_eV": {"r²SCAN": 5.29, "RPBE": 5.06, "PBEsol": 5.2}, "work_function_with_the_species_in_r²SCAN_eV": 5.1}, "lines": [{"line": "C 1s", "atom": "C1", "which_is": "C in CH2, bonded to 2 H, and to Si and Co of the surface", "atoms_like_it_with_itself": 1, "bond_lengths_ang": {"H": [1.09, 1.09], "surface Si": [1.83], "surface Co": [2.08]}, "height_over_the_clean_face's_outermost_heavy_atom_ang": 1.3, "binding_energy_eV": {"r²SCAN": 282.4, "RPBE": 282.53, "PBEsol": 282.66}, "shifts": [{"from": "free CH4's C bonded to 4 H", "eV": {"r²SCAN": -3.15, "RPBE": -3.25, "PBEsol": -2.98}, "initial-state_part_in_r²SCAN_eV": 1.47, "final-state_part_in_r²SCAN_eV": -4.62}], "in_r²SCAN": {"bader_charge_without_and_with_the_hole_e": [-0.91, -1.46], "species'_gain_of_bader_electrons_with_the_hole": 0.77, "correction_for_the_hole's_images_already_included_eV": -0.01}}, {"line": "Co 2p3/2", "atom": "Co2", "which_is": "surface Co bonded to 7 Si, and to C of the species", "atoms_like_it_with_itself": 1, "bond_lengths_ang": {"Si": "2.26 to 2.39", "species C": [2.08]}, "height_over_the_clean_face's_outermost_heavy_atom_ang": -0.5, "binding_energy_eV": {"r²SCAN": 778.37, "RPBE": 778.43, "PBEsol": 778.43}, "shifts": [{"from": "the substrate's own line", "eV": {"r²SCAN": -0.17, "RPBE": -0.17, "PBEsol": -0.16}, "initial-state_part_in_r²SCAN_eV": -0.04, "final-state_part_in_r²SCAN_eV": -0.13}], "in_r²SCAN": {"bader_charge_without_and_with_the_hole_e": [-0.79, -0.58], "correction_for_the_hole's_images_already_included_eV": 0.0}}, {"line": "Si 2p3/2", "atom": "Si3", "which_is": "surface Si bonded to 3 Co and 3 Si, and to C of the species", "atoms_like_it_with_itself": 1, "bond_lengths_ang": {"Co": [2.26, 2.26, 2.34], "Si": [2.59, 2.61, 2.61], "species C": [1.83]}, "height_over_the_clean_face's_outermost_heavy_atom_ang": 0.0, "binding_energy_eV": {"r²SCAN": 98.85, "RPBE": 98.97, "PBEsol": 99.07}, "shifts": [{"from": "the substrate's own line", "eV": {"r²SCAN": -0.54, "RPBE": -0.53, "PBEsol": -0.51}, "initial-state_part_in_r²SCAN_eV": -0.58, "final-state_part_in_r²SCAN_eV": 0.04}], "in_r²SCAN": {"bader_charge_without_and_with_the_hole_e": [1.16, 0.18], "correction_for_the_hole's_images_already_included_eV": 0.0}}], "agreement_of_the_functionals": {"shifts_whose_sign_they_agree_on": 3, "shifts_whose_sign_they_disagree_on": 0, "their_mean_span": "0.11 eV, or 8% of the shifts' mean size"}, "clean_face's_top_atoms'_binding_energies_in_r²SCAN_eV": ["Si bonded to 3 Co and 3 Si, 0.0 Å deep: 98.54", "Co bonded to 7 Si, 0.7 Å deep: 778.24", "Si bonded to 4 Co and 3 Si, 1.4 Å deep: 99.23", "Si bonded to 4 Co, 2.9 Å deep: 99.33"], "structure": {"about": "In Å, with z along the outward normal. The atoms with lines are numbered, and the rest of the species and the slab's nearest atoms follow.", "cell_ang": [[11.259, 0.0, 0.0], [-5.629, 9.75, 0.0], [0.0, 0.0, 20.0]], "atoms": ["C1 0.00 0.00 0.00", "Co2 -0.87 0.50 -1.82", "Si3 1.11 -0.64 -1.30", "H -0.54 -0.73 0.60", "H 0.36 0.83 0.60", "Co 1.06 -2.78 -2.05", "Co 2.94 0.47 -2.05", "Si -2.76 -0.63 -1.29", "Si -0.83 2.70 -1.30", "Si -2.69 1.55 -2.76", "Si -0.82 -1.66 -2.73", "Si 1.03 1.54 -2.73", "Si -0.83 0.48 -4.21", "Si 2.97 -1.71 -2.75"]}, "run_times": ["the ground state of a slab in VASP, in PBEsol and then RPBE and then r²SCAN (84 atoms): 1,514 s on 16 vCPUs (Intel Xeon).", "a core hole of a slab in VASP, in PBEsol and then RPBE and then r²SCAN, 3 runs (84 atoms): 958 to 1,743 s each on 16 vCPUs (AMD EPYC, Intel Xeon)."]}